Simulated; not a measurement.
{"formula": "SrSbF5", "space_group": "P2_1/c", "property": "lattice thermal conductivity", "of": {"temperature_K": 600}, "method": {"name": "the phonons' Boltzmann equation by relaxation times, with three-phonon and isotope scattering, and wave-like tunnelling between branches, on forces from r²SCAN", "program": "The DFT code and phono3py 4.13, with our own scripts for the force constants", "known_error": "In our tests near 300 K, some in PBEsol, crystals that were too anharmonic for this method or had imaginary modes came out at 0.3 to 4 times the measured value."}, "notes": ["The crystal is taken as perfectly ordered, and any mixing of its elements on one kind of site, as in a solid solution, would usually lower the conductivity, and greatly if their masses differ widely.", "An element's sites are numbered in the order in which the structure lists them.", "Wavevectors q are in the reciprocal axes of the conventional cell.", "The values leave out spin–orbit coupling.", "The remaining notes are on the crystal's structure and ground state.", "The gap of a halide in r²SCAN is typically 25 to 35% too narrow, by our tests."], "caution": "Some of these results are doubtful; see the notes after them.", "structure": {"cell": {"a": 7.287, "b": 8.035, "c": 8.481, "beta": 112.2}, "sites": [["Sr", "4e", 0.0304, 0.344, 0.3284], ["Sb", "4e", 0.566, 0.0339, 0.3035], ["F", "4e", 0.0402, 0.1411, 0.1146], ["F", "4e", 0.1389, 0.5714, 0.1588], ["F", "4e", 0.337, 0.6312, 0.7784], ["F", "4e", 0.3999, 0.1121, 0.8684], ["F", "4e", 0.3015, 0.118, 0.5073]], "relaxed_in": "r²SCAN", "starting_structure": "a calculated one from the Alexandria database"}, "values": {"conductivity_W_per_m_K": null}, "ground_state": {"method": "r²SCAN", "program": "dft", "energy_above_hull_meV_per_atom": 62, "magnetic_order": "none"}, "notes_on_the_results": {"notes": ["The conductivity isn't settled, since the fitted force constants give imaginary phonons, among them one of 4i cm⁻¹ at q = (1/4, 5/12, −1/4) (in the Brillouin zone of P2_1/c), with 67% of its kinetic energy on F (26% on F3 and 19% on F5) and 26% on Sb, which may be the fit's error or a real instability.", "With the imaginary modes simply left out, phono3py gives 0.90 W/(m K) at 600 K, as a mean over directions, with principal values from 0.76 to 1.1. That is by relaxation times and tunnelling, and without four-phonon scattering. It may be far off, and counts as no value. In our test in DFT, five real crystals with modes of up to 110i cm⁻¹ came out at 0.3 to 1.9 times their measured conductivities.", "In its harmonic spectrum, by frozen waves, a mode at Γ or on the zone's boundary is too soft, beside the calculation's noise, to be sure of its frequency or that it's real.", "The remaining notes are on the crystal's structure and ground state.", "The crystal's relaxation moved far from the starting structure.", "The crystal lies 62 meV per atom above another structure of this formula, a measured one (COD 9007853) in space group Pbcm."]}, "run_times": {"this_property": ["Drawing of randomly displaced supercells: 3 s on 4 vCPUs (Intel Xeon).", "r²SCAN single point, 68 runs: from 7 s (112 atoms, 2 k-points) to 58 s (140 atoms, 4 k-points) on 16 vCPUs, summing to 27 min.", "r²SCAN single point, 6 runs: from 21 s (84 atoms, 2 k-points) to 36 s (112 atoms, 1 k-point) on 4 vCPUs (Intel Xeon), summing to 3.3 min.", "r²SCAN DFPT permittivity and Born charges with their ground state (28 atoms, 24 k-points, further k-points of its own for the field's response): 43 s on 16 vCPUs (Intel Xeon).", "phono3py, harmonic phonons, after a fit of force constants to given forces (28 atoms, 175 q-points): 3.5 min on 16 vCPUs (AMD EPYC).", "phono3py, phonon Boltzmann transport by relaxation times with three-phonon scattering, after a fit of force constants to given forces (28 atoms, 175 q-points): 4.4 min on 16 vCPUs (AMD EPYC).", "Together these used 9.8 vCPU-hours."]}}